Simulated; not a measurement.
{"formula": "Rb2U3O8(IO3)4", "space_group": "P-1", "property": "orbital make-up of the electronic states", "method": {"name": "r²SCAN, with Löwdin's projections of the states", "program": "our DFT code", "known_error": "In our tests on 61 crystals, our DFT code and VASP agreed within 0.05 eV on a centre and 1 point on a share nine times in ten, but another choice of orbitals often changes a share by 10 to 60% of itself, and typically moves a centre by 0.1 eV, or by 0.3 for an early metal's d and 0.7 for a metal's p."}, "notes": ["Our DFT code projects the states on free atoms' orbitals, made orthogonal by Löwdin's method, and our own script averages over energy, so counts and shares are approximate.", "A shell's centre is the mean energy of the middle 80% of its filled states, over all its element's atoms, and its marks are the means around their 10% and 90% points. Its count includes its share of the bonds, so a formally empty shell has one too.", "What a shell has below the lowest energy that is counted, as in the 2s bands of N, O and F, is left out, so its count can be short.", "Energies are from the valence-band top, and states are counted down to −12 eV, or −17 for Rb 4p. A shell may have gaps between its marks, so its centre is a mean and needn't be a level. Weight in a distant band can pull a mark far out, and the centre too.", "In reality the 5f states of U are much changed by spin–orbit coupling and by correlation, which are left out, so their figures are only a rough guide.", "The shares of the highest filled and the lowest empty state are means over any states that are degenerate with them. Those within 0.3 eV can differ, since a flatter band nearby can outweigh that state.", "The rest of the states lies in shells that aren't named, such as most elements' outer s, or in no orbital, as between the atoms. Most metals' empty p shells aren't projected on, so their neighbours' counts and shares take in part of that weight.", "The d shell of U is wide enough to take in part of the neighbours' states, so its weight in the filled states can be too high.", "These states are calculated without spin–orbit coupling, which would split I 5p and Rb 4p.", "The remaining notes are on the crystal's structure and ground state.", "Where empty 5f levels set the gap, that in r²SCAN can be far narrower than a hybrid functional's, and we haven't tested it against measurement.", "With spin–orbit coupling a gap in r²SCAN is usually too narrow, so it needn't be nearer the real one than the gap without."], "values": {"filled_shells": {"Rb 4p": {"electrons_per_atom": 6.0, "centre_eV": -8.28, "lower_mark_eV": -8.3, "upper_mark_eV": -8.0}, "U 6d": {"electrons_per_atom": 1.7, "centre_eV": -3.29, "lower_mark_eV": -5.2, "upper_mark_eV": -2.2}, "U 5f": {"electrons_per_atom": 2.6, "centre_eV": -1.81, "lower_mark_eV": -3.4, "upper_mark_eV": -0.5}, "I 5p": {"electrons_per_atom": 2.2, "centre_eV": -5.32, "lower_mark_eV": -7.5, "upper_mark_eV": -2.5}, "O 2p": {"electrons_per_atom": 4.7, "centre_eV": -2.43, "lower_mark_eV": -5.5, "upper_mark_eV": -0.9}}, "shares_within_0.3_eV_of_the_valence_band_top_percent": {"O 2p": 70, "U 5f": 22, "the rest": 8}, "shares_within_0.3_eV_of_the_conduction_band_bottom_percent": {"U 5f": 95, "O 2p": 2, "I 5p": 1, "the rest": 1}, "shares_of_the_highest_filled_state_percent": {"O 2p": 65, "U 5f": 25, "the rest": 9}, "shares_of_the_lowest_empty_state_percent": {"U 5f": 99}}, "structure": {"cell": {"a": 7.079, "b": 8.012, "c": 9.163, "alpha": 91.17, "beta": 104.8, "gamma": 91.85}, "sites": [["Rb", "2i", 0.2449, 0.593, 0.8482], ["U", "1a", 0, 0, 0], ["U", "2i", 0.4508, 0.0798, 0.8063], ["I", "2i", 0.1227, 0.8014, 0.3784], ["I", "2i", 0.2981, 0.3496, 0.4397], ["O", "2i", 0.0491, 0.2131, 0.0686], ["O", "2i", 0.0493, 0.2847, 0.4438], ["O", "2i", 0.1092, 0.1092, 0.7146], ["O", "2i", 0.099, 0.6009, 0.2854], ["O", "2i", 0.2278, 0.9147, 0.2391], ["O", "2i", 0.3089, 0.9845, 0.9858], ["O", "2i", 0.3506, 0.5228, 0.5746], ["O", "2i", 0.426, 0.87, 0.7267], ["O", "2i", 0.4309, 0.1882, 0.5581], ["O", "2i", 0.4724, 0.2932, 0.8782]], "relaxed_in": "r²SCAN", "starting_structure": "a measured one from the Crystallography Open Database"}, "ground_state": {"method": "r²SCAN", "program": "our DFT code", "energy_above_hull_meV_per_atom": 0, "magnetic_order": "none"}, "notes_on_the_results": {"notes": ["The highest energy at which Rb 4p holds most of the states is −8.20 eV, and the next band begins 1.50 eV above that."]}, "run_times": {"this_property": ["Our DFT code, r²SCAN single point with density of states (29 atoms, 36 k-points, 392-point k-mesh for the density of states): 2.1 min on 16 vCPUs (AMD EPYC)."]}}